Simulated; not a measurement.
{"formula": "Ca8As5P", "space_group": "I-4", "property": "relaxed structure and formation energy", "method": {"name": "r²SCAN+rVV10", "program": "dft"}, "notes": ["A learned potential took the relaxation's first steps, and DFT finished it. No distortion of lower symmetry was looked for, except any that an order of spins or orbitals brings, so the crystal may be unstable against one.", "The hull is built from a list of measured and predicted phases of these elements, in the same method. Most of those were relaxed by a learned potential and then loosely by DFT, which in a few left the potential's cell as it was.", "The states at the Fermi level are averaged over about 0.1 eV.", "A label such as Ca1 counts that element's sites, in the structure's order.", "The formation energy is relative to fcc Ca, grey As and black P (measured enthalpies usually start from red P or else from white P, which lies higher).", "Our list of phases has no other structure of this formula, so none was compared."], "values": {"formation_energy_eV_per_atom": -1.327, "energy_above_hull_meV_per_atom": 50, "cohesive_energy_eV_per_atom": 3.94, "band_gap_eV": 0.0, "states_at_fermi_level_per_eV_per_atom": 0.75, "unenhanced_sommerfeld_coefficient_mJ_per_K2_per_mol_of_atoms": 1.76, "density_g_per_cm3": 3.48, "volume_Å3_per_atom": 24.75, "magnetic_order": "none", "dimensions_of_bonding": 3, "is_polar": false, "nearest_neighbours_Å": {"Ca–P": 2.9, "Ca–As": 2.94}, "neighbours": {"Ca1": "1 P at 2.90 Å and 5 As at 2.94 to 3.22 Å [CaPAs₅ octahedron, angles 80 to 108°]", "Ca2": "5 As at 2.94 to 3.19 Å and 1 P at 3.17 Å [CaAs₅P octahedron, angles 81 to 108°]", "As1": "8 Ca (4 at 2.96 and 4 at 3.21 Å)", "As2": "8 Ca at 2.94 to 3.22 Å", "P": "8 Ca (4 at 2.90 and 4 at 3.17 Å)"}, "shortest_distances_of_other_pairs_Å": {"Ca–Ca": 3.38}, "lowest_mixture_of_other_formulas": [{"formula": "Ca4As3", "space_group": "Pbam", "share_of_atoms": 0.833, "formation_energy_eV_per_atom": -1.383, "structure_is_from": "the Materials Project"}, {"formula": "Ca4P3", "space_group": "Pbam", "share_of_atoms": 0.167, "formation_energy_eV_per_atom": -1.353, "structure_is_by_analogy": true}], "energy_above_that_mixture_meV_per_atom": 50}, "structure": {"cell": {"a": 8.84, "c": 8.869}, "sites": [["Ca", "8g", 0.0693, 0.1838, 0.304], ["Ca", "8g", 0.071, 0.3225, 0.948], ["As", "2a", 0, 0, 0], ["As", "8g", 0.1242, 0.2506, 0.6261], ["P", "2c", 0, 0.5, 0.25]], "relaxed_in": "r²SCAN+rVV10", "before_relaxation": {"source": "a calculated one from the Alexandria database", "space_group": "I-4", "cell": {"a": 8.915, "c": 8.953}, "sites": [["Ca", "8g", 0.0682, 0.1855, 0.3047], ["Ca", "8g", 0.0704, 0.3222, 0.9477], ["As", "2a", 0, 0, 0], ["As", "8g", 0.1239, 0.2509, 0.6263], ["P", "2c", 0, 0.5, 0.25]]}}, "notes_on_the_results": {"notes": ["Through its 5 As and 1 P, each Ca shares faces with 5 Ca, edges with 6 Ca, and corners with 15 Ca (Ca–P/As–Ca 131 to 162°).", "No lower state came from starting with parallel or opposed spins.", "Its Fermi level lies about 0.6 eV below a gap of about 1.9 eV, with 2 holes between them for every 14 atoms."], "on_the_method": {"known_error": "On compounds with a large volume per atom in our tests, it missed measured formation enthalpies by 0.06 eV per atom and volumes by 1.7% on average. Its competing phases and elements may have used any of our builds. Put on one zero, their energies agreed within 0.13 meV per atom in nine of ten, but about one magnetic run in fifty ended in another state."}}, "run_times": {"relaxation_and_ground_state": ["The learned potential PET-MAD, first guess at the structure, which DFT may not use (14 atoms): 8 s on 4 vCPUs (Intel Xeon).", "r²SCAN+rVV10 single point, 2 runs (14 atoms): 14 s (3×3×3 k-mesh, spin-polarised) and 16 s (96 k-points, light settings) on 4 vCPUs (AMD EPYC).", "r²SCAN+rVV10 single point, 9 runs: from 12 s (14 atoms, 256 k-points) to 33 s (28 atoms, 48 k-points, spin-polarised, light settings) on 16 vCPUs (AMD EPYC), summing to 3.1 min.", "r²SCAN+rVV10 relaxation (14 atoms, 108 k-points, 5 steps): 17 s on 16 vCPUs (AMD EPYC).", "r²SCAN+rVV10 single point with band energies (14 atoms, 5×5×5 k-mesh, bands at 128 k-points): 26 s on 16 vCPUs (AMD EPYC).", "Together these used 64 vCPU-minutes."]}}